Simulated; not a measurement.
{"formula": "CsCrO3F", "space_group": "Cc", "property": "relaxed structure and formation energy", "method": {"name": "r²SCAN", "program": "dft", "known_error": "On oxides and halides in our tests, it missed measured formation enthalpies by 0.07 eV per atom and volumes by 1% on average. Its competing phases and elements may have used any of our builds. Put on one zero, their energies agreed within 0.13 meV per atom in nine of ten, but about one magnetic run in fifty ended in another state."}, "notes": ["A learned potential took the relaxation's first steps, and DFT finished it. No distortion of lower symmetry was looked for, except any that an order of spins or orbitals brings, so the crystal may be unstable against one.", "The hull is built from a list of measured and predicted phases of these elements, in the same method. Most of those were relaxed by a learned potential and then loosely by DFT, which in a few left the potential's cell as it was.", "In our tests the cohesive energies of 22 transition metals missed by 0.4 eV per atom on average, and a compound carries its elements' errors in proportion.", "A label such as O1 counts that element's sites, in the structure's order.", "The formation energy is relative to bcc Cs, antiferromagnetic bcc Cr, O₂ molecules and F₂ molecules.", "Our list of phases has no other structure of this formula, so none was compared.", "In a chromate or an alkali metal's vanadate, the gap in r²SCAN can be too wide, as four were by 15 to 23% in our tests."], "caution": "Some of these results are doubtful; see the notes after them.", "values": {"formation_energy_eV_per_atom": -2.213, "energy_above_hull_meV_per_atom": 0, "cohesive_energy_eV_per_atom": 4.47, "band_gap_eV": 3.18, "gap_is_direct": true, "least_direct_gap_eV": 3.18, "density_g_per_cm3": 3.57, "volume_Å3_per_atom": 19.54, "magnetic_order": "none", "dimensions_of_bonding": 3, "is_polar": true, "nearest_neighbours_Å": {"Cr–O": 1.6, "Cr–F": 1.76, "Cs–F": 3.12}, "neighbours": {"Cs": "3 F (1 at 3.12, 1 at 3.38 and 1 at 3.70 Å) and 9 O at 3.12 to 3.52 Å", "Cr": "3 O at 1.60 Å and 1 F at 1.76 Å [CrO₃F tetrahedron]", "O1": "1 Cr at 1.60 Å and 3 Cs (1 at 3.12, 1 at 3.16 and 1 at 3.20 Å)", "O2": "1 Cr at 1.60 Å and 3 Cs (1 at 3.17, 1 at 3.41 and 1 at 3.52 Å)", "O3": "1 Cr at 1.60 Å and 3 Cs (1 at 3.12, 1 at 3.23 and 1 at 3.29 Å)", "F": "1 Cr at 1.76 Å and 3 Cs (1 at 3.12, 1 at 3.38 and 1 at 3.70 Å)"}, "shortest_distances_of_other_pairs_Å": {"Cs–Cr": 3.86}, "lowest_mixture_of_other_formulas": [{"formula": "Cs2Cr2O7", "space_group": "C2/c", "share_of_atoms": 0.535, "formation_energy_eV_per_atom": -2.046, "structure_is_by_analogy": true}, {"formula": "Cs2CrF6", "space_group": "Fm-3m", "share_of_atoms": 0.25, "formation_energy_eV_per_atom": -3.042, "structure_is_from": "the Materials Project"}, {"formula": "CsCr3O8", "space_group": "C2/m", "share_of_atoms": 0.167, "formation_energy_eV_per_atom": -2.076, "structure_is_by_analogy": true}, {"formula": "O2", "space_group": "C2/m", "share_of_atoms": 0.049, "formation_energy_eV_per_atom": -0.028, "structure_is_from": "the Materials Project"}], "energy_above_that_mixture_meV_per_atom": -11}, "structure": {"cell": {"a": 8.13, "b": 7.956, "c": 8.242, "beta": 118.37}, "sites": [["Cs", "4a", 0, 0.1398, 0], ["Cr", "4a", 0.0137, 0.3455, 0.5033], ["O", "4a", 0.0993, 0.2249, 0.4064], ["O", "4a", 0.1725, 0.4665, 0.6479], ["O", "4a", 0.4233, 0.2657, 0.1024], ["F", "4a", 0.3375, 0.0285, 0.8351]], "relaxed_in": "r²SCAN", "before_relaxation": {"source": "a calculated one from the Materials Project", "space_group": "Cc", "cell": {"a": 8.33, "b": 8.329, "c": 8.554, "beta": 118.06}, "sites": [["Cs", "4a", 0, 0.122, 0], ["Cr", "4a", 0.0113, 0.3707, 0.5055], ["O", "4a", 0.0623, 0.2577, 0.38], ["O", "4a", 0.1828, 0.4863, 0.6261], ["O", "4a", 0.4574, 0.241, 0.1296], ["F", "4a", 0.3202, 0.0044, 0.8718]]}}, "notes_on_the_results": {"notes": ["The crystal's relaxation moved far from the starting structure.", "The CsCr₃O₈ in the mixture lies 7 meV per atom below a measured form, which is in space group Pnma (COD 1542252).", "No moments survive from a start with parallel spins.", "The band gap is direct, at Γ."]}, "run_times": {"relaxation_and_ground_state": ["r²SCAN single point, 2 runs (12 atoms): 10 s (36 k-points, spin-polarised) and 16 s (192 k-points) on 4 vCPUs (AMD EPYC).", "r²SCAN relaxation (12 atoms, 36 k-points, 10 steps): 22 s on 4 vCPUs (AMD EPYC).", "r²SCAN single point with band energies (12 atoms, 36 k-points, bands at 106 k-points): 9 s on 16 vCPUs (AMD EPYC).", "r²SCAN single point with band energies (12 atoms, 36 k-points, bands at 5 k-points): 14 s on 4 vCPUs (Intel Xeon).", "Together these used 6.5 vCPU-minutes."]}}